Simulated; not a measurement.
{"formula": "Lu3PtAl3Si2", "space_group": "P-62m", "property": "orbital make-up of the electronic states", "method": {"name": "r²SCAN, with Löwdin's projections of the states", "program": "our DFT code", "known_error": "In our tests on 61 crystals, our DFT code and VASP agreed within 0.05 eV on a centre and 1 point on a share nine times in ten, but another choice of orbitals often changes a share by 10 to 60% of itself, and typically moves a centre by 0.1 eV, or by 0.3 for an early metal's d and 0.7 for a metal's p."}, "notes": ["Our DFT code projects the states on free atoms' orbitals, made orthogonal by Löwdin's method, and our own script averages over energy, so counts and shares are approximate.", "A shell's centre is the mean energy of the middle 80% of its filled states, over all its element's atoms, and its marks are the means around their 10% and 90% points. Its count includes its share of the bonds, so a formally empty shell has one too.", "Energies are from the Fermi level, and states are counted down to −12 eV, or −17 for Lu 5d, Al 3p and Si 3p. A shell may have gaps between its marks, so its centre is a mean and needn't be a level. Weight in a distant band can pull a mark far out, and the centre too.", "Densities of states are of both spins, and are converged to about 5%, except beside narrow peaks and in dips. Those at the Fermi level are averaged over about 0.1 eV, so beside a steep edge they take in its tail.", "The rest of the states lies in shells that aren't named, such as most elements' outer s, or in no orbital, as between the atoms. Most metals' empty p shells aren't projected on, so their neighbours' counts and shares take in part of that weight.", "The d shell of Lu is wide enough to take in part of the neighbours' states, so its weight in the filled states and at the Fermi level can be too high.", "r²SCAN puts Lu's filled 4f levels too high, so their centre is too shallow.", "These states are calculated without spin–orbit coupling, which would split Lu 4f and Pt 5d."], "structure": {"cell": {"a": 6.752, "c": 4.152}, "sites": [["Lu", "3f", 0.4189, 0, 0], ["Pt", "1a", 0, 0, 0], ["Al", "3g", 0.7613, 0, 0.5], ["Si", "2d", "1/3", "2/3", 0.5]], "relaxed_in": "r²SCAN", "starting_structure": "a calculated one from the Open Quantum Materials Database"}, "values": {"filled_shells": {"Lu 5d": {"electrons_per_atom": 2.4, "centre_eV": -3.26, "lower_mark_eV": -7.9, "upper_mark_eV": -0.5}, "Lu 4f": {"electrons_per_atom": 14.0, "centre_eV": -5.14, "lower_mark_eV": -5.2, "upper_mark_eV": -5.0}, "Pt 5d": {"electrons_per_atom": 8.9, "centre_eV": -4.77, "lower_mark_eV": -6.1, "upper_mark_eV": -3.2}, "Al 3p": {"electrons_per_atom": 2.2, "centre_eV": -4.24, "lower_mark_eV": -8.8, "upper_mark_eV": -1.2}, "Si 3p": {"electrons_per_atom": 3.0, "centre_eV": -3.55, "lower_mark_eV": -6.4, "upper_mark_eV": -1.8}}, "states_at_the_fermi_level_per_eV_per_atom": 0.35, "mean_states_per_eV_per_atom_in_ranges_from_the_fermi_level": {"−1.5 to 0 eV": 0.24, "−0.3 to 0 eV": 0.34, "0 to 0.3 eV": 0.34, "0 to 1.5 eV": 0.51}, "shares_at_the_fermi_level_percent": {"Lu 5d": 48, "Al 3p": 22, "Si 3p": 9, "Pt 5d": 9, "the rest": 12}, "states_at_the_fermi_level_per_eV_per_atom_of_its_element": {"Lu 5d": 0.5, "Lu 4f": 0.003, "Pt 5d": 0.27, "Al 3p": 0.23, "Si 3p": 0.15}}, "ground_state": {"method": "r²SCAN", "program": "our DFT code", "energy_above_hull_meV_per_atom": 0, "magnetic_order": "none"}, "notes_on_the_results": {"notes": ["Within 1.5 eV of the Fermi level the density of states, per eV and atom and averaged over about 0.1 eV, is highest (0.66) at +1.00 eV. Within 1.5 eV of the Fermi level it is lowest (0.14) at −1.05 eV."]}, "run_times": {"this_property": ["Our DFT code, r²SCAN single point with density of states (9 atoms, 324 k-points, 1,936-point k-mesh for the density of states): 2.5 min on 4 vCPUs (Intel Xeon)."]}}